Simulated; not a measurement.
{"material": "amorphous Al₃₉Hf₃₇Mg₂₄ oxide", "nominal_atomic_percent": {"Al": 15.2, "Hf": 14.42, "Mg": 9.36, "O": 61.01}, "how_its_cells_were_made": "The learned potential PET-MAD-S 1.6 cooled 6 melts of about 103 atoms (starting temperature 4100 to 4300 K) at 90 to 95 K/ps, with its pressure corrected to DFT's, to 45% of their starting temperature, and then to 300 K in a few ps. VASP, in r²SCAN+rVV10 without spin, then relaxed each glass's atoms and volume at 0 K. Springs kept the hot anions from pairing. So fast a quench leaves more disorder than a real glass has, and the composition may really crystallise or unmix.", "cell": "Number 4 of 6. One cell's values scatter about the glass's.", "atoms_in_the_cell": {"Al": 16, "Hf": 15, "Mg": 9, "O": 63}, "structure": {"method": "A learned potential's quench, last relaxed in r²SCAN+rVV10 by our DFT code.", "cubic_cell_side_angstrom": 10.489, "positions_angstrom": {"Al": [[6.7, 8.36, 4.5], [7.3, 1.1, 8.65], [5.06, 1.63, 1.07], [6.26, 8.84, 7.64], [4.46, 2.29, 8.54], [8.39, 8.61, 9.44], [6.31, 6.15, 2.31], [8.52, 8.39, 2.01], [6.61, 3.65, 10.36], [8.76, 5.63, 3.78], [1.06, 3.22, 0.85], [8.57, 7.65, 6.33], [3.36, 9.97, 7.72], [7.97, 0.69, 3.48], [4.0, 7.91, 9.69], [9.08, 0.16, 6.44]], "Hf": [[5.19, 5.59, 8.29], [3.45, 5.7, 1.03], [9.68, 0.54, 0.32], [7.26, 3.28, 6.03], [3.15, 9.46, 4.65], [0.13, 4.37, 5.85], [4.1, 5.88, 4.45], [5.21, 8.98, 2.17], [8.78, 5.51, 8.43], [1.22, 7.51, 6.31], [1.58, 1.41, 6.33], [0.82, 7.07, 2.81], [1.96, 4.99, 8.49], [0.71, 8.23, 9.89], [2.75, 2.26, 3.68]], "Mg": [[1.49, 10.32, 2.25], [10.15, 2.64, 8.49], [6.06, 3.37, 3.1], [9.1, 5.33, 0.98], [10.39, 9.65, 4.33], [10.02, 2.72, 3.2], [2.27, 0.85, 9.91], [4.28, 3.71, 6.15], [5.54, 0.76, 5.6]], "O": [[2.66, 6.15, 2.93], [8.46, 9.41, 0.58], [2.09, 9.6, 6.57], [3.53, 1.13, 5.23], [6.44, 2.69, 1.29], [5.61, 7.15, 3.69], [9.3, 6.77, 2.33], [1.26, 8.26, 4.38], [4.34, 2.1, 2.61], [4.49, 5.66, 6.46], [1.5, 7.06, 0.86], [6.88, 7.61, 1.54], [0.09, 4.74, 9.06], [6.92, 4.85, 7.55], [9.4, 7.09, 9.96], [7.17, 8.9, 6.11], [3.21, 9.39, 2.63], [3.94, 1.78, 10.22], [7.85, 7.5, 8.02], [0.09, 5.75, 4.24], [9.81, 8.94, 6.17], [7.1, 9.83, 8.84], [8.05, 4.57, 10.05], [0.67, 2.04, 10.09], [9.05, 1.25, 2.16], [4.94, 9.89, 7.07], [1.73, 5.56, 6.48], [1.37, 7.29, 8.3], [8.69, 1.63, 9.52], [10.34, 4.06, 1.76], [9.11, 3.74, 7.16], [9.18, 0.59, 4.74], [6.82, 1.77, 4.29], [1.33, 3.23, 7.29], [5.58, 10.46, 1.1], [3.8, 3.93, 8.19], [8.83, 3.97, 4.64], [0.85, 2.76, 4.8], [3.24, 3.98, 4.54], [9.78, 6.35, 6.7], [1.51, 0.34, 4.22], [6.18, 2.35, 9.18], [7.57, 5.0, 2.57], [2.98, 1.2, 7.95], [2.3, 4.29, 0.21], [4.88, 5.11, 2.41], [3.0, 9.28, 9.29], [5.23, 9.57, 4.28], [3.37, 6.28, 9.4], [1.51, 1.98, 2.1], [9.87, 9.53, 9.04], [5.4, 2.34, 6.83], [10.29, 9.01, 2.47], [10.41, 0.99, 7.21], [1.08, 10.08, 0.39], [3.3, 7.57, 5.39], [5.37, 4.92, 10.27], [8.01, 7.01, 4.74], [5.93, 4.26, 4.91], [4.33, 7.62, 0.88], [5.3, 7.66, 8.55], [7.55, 9.4, 3.25], [7.7, 1.18, 6.92]]}}, "density": {"method": "The volume that VASP's r²SCAN+rVV10 gave after the learned potential's quench.", "known_error": "It was 4% from the measured density (root mean square) in 45 oxide glasses and dense films.", "g_per_cm3": 6.24}, "thermal_conductivity": {"method": "Calculated by the harmonic theory of Allen and Feldman, in r²SCAN+rVV10 without spin, by our plane-wave PAW DFT code. That relaxed the cell's atoms again at its volume, to 0.003 eV/Å, and found its force constants by perturbation theory, at 500 eV and Γ. They were interpolated to 4×4×4 wavevectors, with the long-ranged forces of the Born charges. A mode's diffusivity sums its couplings to the others by the heat flux, and we gave that sum's delta function a Gaussian's standard deviation of 1.3 meV, which is four spacings of the lower half of the modes. The modes have Bose–Einstein statistics, and the structure is frozen at every temperature. Anharmonicity, the long free paths of sound waves, any electrons' heat and a film's interfaces are left out.", "known_error": "It usually reads low, and it failed its check on films. For about 55 bulk oxide glasses at room temperature, it gave a median 0.8 of the measured value, and 0.65 to 1.1 for eight in ten. About a quarter of those were measured as diffusivities, which we multiplied by our own heat capacities. For 19 oxide and nitride films the median was 0.8 too, but that range was 0.5 to 1.6, and it predicted the changes between one laboratory's films no better than assuming none. In–Zn and In–Ga–Zn oxides read 0.45 to 0.75, and no oxide of Hf or Zr could be checked. Other temperatures are nearly unchecked, and the cold values can be much lower still, as Si₃N₄'s was at 100 K.", "at_300_k_w_per_m_k": 0.991, "along_x_y_and_z_at_300_k_w_per_m_k": [0.972, 0.953, 1.05], "by_temperature_w_per_m_k": {"100 K": 0.399, "150 K": 0.611, "200 K": 0.777, "250 K": 0.901, "300 K": 0.991, "400 K": 1.1, "500 K": 1.17, "600 K": 1.21}}, "dielectric_response": {"method": "Perturbation theory in r²SCAN+rVV10 by our DFT code, on a shifted 2×2×2 mesh, with the ions' part from the harmonic modes at Γ. One soft mode can dominate that part in a cell.", "known_error": "These weren't themselves checked against measurements. In 356 oxide cells both constants were a median 2% above those of a method in VASP, whose static constant erred by about 25% against measured oxides. That one was 1.6 to 1.8 times too high for five of nine films with much La or Zr, and only 0.4 to 0.6 of the four highest measured constants, those of Nb₂O₅, SrTa₂O₆, LaLuO₃ and a bismuth borate.", "electronic_dielectric_constant": 3.58, "static_dielectric_constant": 14.6, "mean_born_charges_e": {"Al": 2.84, "Hf": 4.71, "Mg": 2.08, "O": -2.14}}, "run_times": ["r²SCAN+rVV10 relaxation, perturbation theory with a field and Allen–Feldman sums in our DFT code (103 atoms): 530 s on 16 vCPUs (AMD EPYC)."]}